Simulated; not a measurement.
{"formula": "K4Nb2S11", "space_group": "Pca2_1", "property": "the gap and the moments in a hybrid functional", "method": {"name": "a hybrid functional, starting from the crystal as relaxed in r²SCAN+rVV10", "program": "dft", "settings": {"hybrid": "r2SCANh"}, "run_in": "r²SCANh", "as_run": ["The DFT code calculated the crystal as relaxed in r²SCAN+rVV10, with no atom moved, in r²SCANh, which has 10% exact exchange at every range, with the rest of exchange and correlation from r²SCAN."], "in_general": "Bands and any moments are made self-consistent in the hybrid from the ground state's magnetic order, with atoms held and without spin–orbit coupling. The less a crystal screens, the more exact exchange it needs. In our tests against 125 nonmagnetic solids' measured gaps, HSE06 was mostly nearer where PBE0 gave under 5 eV, which averaged 0.5 too wide. PBE0 was nearer above. Beyond 6.5 eV both fell short. The DFT code gives the levels and the moments, and our own scripts find the band edges among them."}, "notes": ["The DFT code calculated the crystal as relaxed in r²SCAN+rVV10, with no atom moved, in r²SCANh, which has 10% exact exchange at every range, with the rest of exchange and correlation from r²SCAN."], "structure": {"cell": {"a": 13.093, "b": 7.417, "c": 17.83}, "sites": [["K", "4a", 0.038, 0.2102, 0], ["K", "4a", 0.0853, 0.1824, 0.2973], ["K", "4a", 0.2121, 0.8024, 0.1504], ["K", "4a", 0.226, 0.6494, 0.8983], ["Nb", "4a", 0.0635, 0.259, 0.7453], ["Nb", "4a", 0.1211, 0.2046, 0.5562], ["S", "4a", 0.0192, 0.4737, 0.6432], ["S", "4a", 0.0221, 0.0237, 0.6498], ["S", "4a", 0.0478, 0.7609, 1.0016], ["S", "4a", 0.0608, 0.4025, 0.4502], ["S", "4a", 0.0836, 0.7463, 0.309], ["S", "4a", 0.1023, 0.5817, 0.7313], ["S", "4a", 0.1636, 0.0113, 0.8003], ["S", "4a", 0.184, 0.2559, 0.8538], ["S", "4a", 0.1904, 0.9745, 0.493], ["S", "4a", 0.2355, 0.415, 0.0725], ["S", "4a", 0.2473, 0.2347, 0.6604]], "relaxed_in": "r²SCAN+rVV10", "starting_structure": "a measured one from the Crystallography Open Database"}, "values": {"band_gap_by_r²SCANh_in_eV": 2.24}, "notes_on_the_results": {"notes": ["Band gap (r²SCANh): 2.24 eV, direct, at the zone-boundary point k = (0, 0.5, 0). The conduction bands are as low at a point near k = (0.22, 0.5, 0), to within 0.01 eV. r²SCAN+rVV10's own gap is 1.62 eV, and direct. Here k is in the reciprocal axes of the conventional cell."]}, "run_times": {"this_calculation": ["r²SCANh single point with band energies (68 atoms, 4 k-points, bands at 7 k-points): 7.8 min on 32 vCPUs (AMD EPYC)."]}}